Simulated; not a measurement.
{"formula": "AgAu2Zn8", "space_group": "Immm", "property": "electric field gradients and quadrupole couplings", "method": {"name": "r²SCAN", "program": "dft", "known_error": "These runs use's own PAW data, which differ from the ground state's."}, "notes": ["The gradients are for atoms at rest. Vzz is the tensor's principal value of largest size. A coupling is the size of eQVzz/h, for the isotope's tabulated quadrupole moment Q (Stone, IAEA, INDC(NDS)-0833, 2021). A site's number counts its element's sites in the structure's order.", "Spin–orbit coupling is left out, which can move the gradients at and beside Au. In our tests it moved some heavy elements' by next to nothing, and Bi's in Bi₂Se₃ by over half."], "caution": "Some of these results are doubtful; see the notes after them.", "values": {"sites": {"Ag": {"Vzz_1e21_V_per_m2": 3.22, "asymmetry": 0.38}, "Au": {"Vzz_1e21_V_per_m2": 5.77, "asymmetry": 0.23, "Vzz_axis": "along c", "isotope": "197Au", "quadrupole_coupling_size_MHz": 76.3, "highest_NQR_line_MHz": 38.5}, "Zn1": {"Vzz_1e21_V_per_m2": -3.5, "asymmetry": 0.32, "isotope": "67Zn", "quadrupole_coupling_size_MHz": 10.3, "highest_NQR_line_MHz": 3.04}, "Zn2": {"Vzz_1e21_V_per_m2": 5.18, "asymmetry": 0.19, "isotope": "67Zn", "quadrupole_coupling_size_MHz": 15.3, "highest_NQR_line_MHz": 4.56}, "Zn3": {"Vzz_1e21_V_per_m2": 3.03, "asymmetry": 0.41, "isotope": "67Zn", "quadrupole_coupling_size_MHz": 8.93, "highest_NQR_line_MHz": 2.6}}}, "structure": {"cell": {"a": 4.159, "b": 7.366, "c": 11.169}, "sites": [["Ag", "2a", 0, 0, 0], ["Au", "4i", 0, 0, 0.3057], ["Zn", "4h", 0, 0.2086, 0.5], ["Zn", "4j", 0.5, 0, 0.1525], ["Zn", "8l", 0, 0.2849, 0.1504]], "relaxed_in": "r²SCAN", "starting_structure": "a calculated one from the Alexandria database"}, "ground_state": {"method": "r²SCAN", "program": "dft", "energy_above_hull_meV_per_atom": 35, "magnetic_order": "none"}, "notes_on_the_results": {"notes": ["At Au, a coarser mesh of k-points changes the gradient by 14%.", "By Löwdin's projections in the DFT code, Au's d orbitals hold 9.76 electrons, and dxy + dx²−y² − (dxz + dyz)/2 − dz² is −0.01, with z along the axis of Vzz. These counts move charge from anions to cations, so they compare only between sites with like neighbours, and to about 0.03 electron. A positive imbalance makes Vzz more positive, but uneven p orbitals, which aren't counted, often outweigh it.", "The gradient at Au is less sure than the known error says. Those of linear gold(I) were 11 to 38% too small, and those of square-planar gold(III) up to 1.9 mm/s off, most of all where the measured one is near zero.", "At Ag, Zn1, Zn2 and Zn3, a coarser mesh of k-points may change the gradient by up to a quarter, or by 0.04 × 10²¹ V/m² where it is small."]}, "run_times": {"this_property": ["r²SCAN single point with electric field gradients (11 atoms, 1,080 k-points): 91 s on 4 vCPUs (Intel Xeon).", "r²SCAN single point with electric field gradients on a coarser k-mesh as a check (11 atoms, 540 k-points): 35 s on 4 vCPUs (Intel Xeon).", "r²SCAN single point (11 atoms, 540 k-points): 35 s on 4 vCPUs (AMD EPYC).", "Together these used 11 vCPU-minutes."]}}